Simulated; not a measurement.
{"formula": "Sr2Ti6O13", "space_group": "C2/m", "property": "band gap and magnetic moments under pressure", "method": {"name": "r²SCAN+U (U = 1.4 eV on Ti), from cells of slightly less and more volume with the shape and atoms relaxed, at 0 K", "program": "dft", "known_error": "In our tests of r²SCAN on nine mostly stiff crystals without moments, the gap's dE/d ln V was on average 1.0 eV from the measured one and its dE/dP 7 meV per GPa, though a soft crystal's error per GPa can be many times that, and those tests say nothing of a magnet's slopes."}, "notes": ["The remaining notes are on the crystal's structure and ground state.", "r²SCAN+U can choose the wrong magnetic order, or give one to a crystal that really has none.", "A U can give moments to a compound with one d electron that really has none, as it does the metal SrVO₃, and VO₂, whose ions really pair."], "caution": "Some of these results are doubtful; see the notes after them.", "values": {"gap_slope_with_pressure_meV_per_GPa": null, "gap_slope_with_log_volume_eV": null, "least_direct_gap_slope_with_log_volume_eV": null, "log_moment_slope_with_log_volume": 1.82, "hydrostatic_bulk_modulus_GPa": 126}, "structure": {"cell": {"a": 14.824, "b": 3.894, "c": 9.111, "beta": 98.34}, "sites": [["Sr", "4i", 0.4514, 0, 0.2213], ["Ti", "4i", 0.1209, 0, 0.0982], ["Ti", "4i", 0.1644, 0, 0.4435], ["Ti", "4i", 0.2446, 0, 0.7745], ["O", "2a", 0, 0, 0], ["O", "4i", 0.0647, 0, 0.2996], ["O", "4i", 0.1249, 0, 0.6205], ["O", "4i", 0.1656, 0, 0.9153], ["O", "4i", 0.2362, 0, 0.2494], ["O", "4i", 0.3006, 0, 0.5692], ["O", "4i", 0.376, 0, 0.8862]], "relaxed_in": "r²SCAN+U (U = 1.4 eV on Ti)", "starting_structure": "a measured one from the Crystallography Open Database"}, "ground_state": {"method": "r²SCAN+U", "program": "dft", "energy_above_hull_meV_per_atom": 14, "band_gap_eV": 0.8, "magnetic_order": "antiferromagnetic"}, "notes_on_the_results": {"notes": ["With 2% less and more volume (steps of 0.02 in ln V), and the shape and atoms relaxed, in the same magnetic order, the pressure changes by +2.64 and −2.42 GPa, which is a bulk modulus of 126 GPa. Each 1% of volume changes a by 0.59%, b by 0.15% and c by 0.29%, and the angles too.", "The r²SCAN+U gap changes by −46 meV when squeezed and by +1 meV when stretched. Those make no single slope. The squeezed side alone gives a dE/d ln V of 2.30 eV and the stretched side 0.06, and neither counts as a result.", "The least direct gap changes by −32 meV when squeezed and by −14 meV when stretched. Those make no single slope. The squeezed side alone gives a dE/d ln V of 1.59 eV and the stretched side −0.68, and neither counts as a result.", "The integral of the spin density's size, which is 0.08 μB per atom, changes by −3.74% when squeezed and by +3.53% when stretched, so d ln m/d ln V is 1.82."]}, "run_times": {"this_property": ["r²SCAN+U relaxation in a fixed cell, 9 runs (42 atoms, 80 k-points, spin-polarised): from 3.0 min (4 steps) to 15 min (7 steps) on 16 vCPUs (AMD EPYC), summing to 74 min.", "r²SCAN+U single point with band energies, 3 runs (42 atoms, 80 k-points, bands at 53 k-points, spin-polarised): 1.8 to 3.5 min each on 16 vCPUs (AMD EPYC), summing to 7.6 min.", "Together these used 22 vCPU-hours."]}}